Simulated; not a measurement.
{"formula": "Y5Ni2Pd", "space_group": "I4/mcm", "property": "relaxed structure and formation energy", "method": {"name": "r²SCAN", "program": "dft", "known_error": "On alloys and other crystals with few anions or none in our tests, it missed measured formation enthalpies by 0.05 eV per atom and volumes by 1.5% on average. Its competing phases and elements may have used any of our builds. Put on one zero, their energies agreed within 0.13 meV per atom in nine of ten, but about one magnetic run in fifty ended in another state."}, "notes": ["A learned potential took the relaxation's first steps, and DFT finished it. No distortion of lower symmetry was looked for, except any that an order of spins or orbitals brings, so the crystal may be unstable against one.", "The hull is built from a list of measured and predicted phases of these elements, in the same method. Most of those were relaxed by a learned potential and then loosely by DFT, which in a few left the potential's cell as it was.", "In our tests the cohesive energies of 22 transition metals missed by 0.4 eV per atom on average, and a compound carries its elements' errors in proportion.", "The states at the Fermi level are averaged over about 0.1 eV.", "A label such as Y1 counts that element's sites, in the structure's order.", "The formation energy is relative to hcp Y (ferromagnetic in r²SCAN, unlike the real metal; the moments lower that metal by about 40 meV per Y atom), ferromagnetic fcc Ni and fcc Pd (ferromagnetic in r²SCAN, unlike the real metal; the moments lower that metal by about 10 meV per Pd atom).", "Our list of phases has no other structure of this formula, so none was compared."], "caution": "Some of these results are doubtful; see the notes after them.", "structure": {"cell": {"a": 7.474, "c": 13.335}, "sites": [["Y", "4c", 0, 0, 0], ["Y", "16l", 0.1653, 0.6653, 0.1395], ["Ni", "8h", 0.376, 0.876, 0], ["Pd", "4a", 0, 0, 0.25]], "relaxed_in": "r²SCAN", "before_relaxation": {"source": "a calculated one from the Alexandria database", "space_group": "I4/mcm", "cell": {"a": 7.512, "c": 13.346}, "sites": [["Y", "4c", 0, 0, 0], ["Y", "16l", 0.1647, 0.6647, 0.1398], ["Ni", "8h", 0.3749, 0.8749, 0], ["Pd", "4a", 0, 0, 0.25]]}}, "values": {"formation_energy_eV_per_atom": -0.398, "energy_above_hull_meV_per_atom": 29, "cohesive_energy_eV_per_atom": 4.65, "band_gap_eV": 0.0, "states_at_fermi_level_per_eV_per_atom": 0.9, "unenhanced_sommerfeld_coefficient_mJ_per_K2_per_mol_of_atoms": 2.13, "density_g_per_cm3": 5.96, "volume_Å3_per_atom": 23.28, "magnetic_order": "ferromagnetic", "kind_of_order_is_decided_in_this_method": false, "net_moment_μB_per_formula_unit": 0.61, "dimensions_of_bonding": 3, "is_polar": false, "nearest_neighbours_Å": {"Ni–Ni": 2.62, "Y–Ni": 2.87, "Y–Pd": 3.16}, "neighbours": {"Y1": "4 Ni at 2.96 Å, 2 Pd at 3.33 Å and 8 Y at 3.35 Å", "Y2": "3 Ni (2 at 2.87 and 1 at 2.90 Å), 2 Pd at 3.16 Å and 4 Y (2 at 3.35, 1 at 3.45 and 1 at 3.49 Å)", "Ni": "1 Ni at 2.62 Å and 8 Y (4 at 2.87, 2 at 2.90 and 2 at 2.96 Å)", "Pd": "10 Y (8 at 3.16 and 2 at 3.33 Å)"}, "lowest_mixture_of_other_formulas": [{"formula": "YNi", "space_group": "Pnma", "share_of_atoms": 0.5, "formation_energy_eV_per_atom": -0.374, "structure_is_from": "the Materials Project"}, {"formula": "Y3Pd", "space_group": "Pnma", "share_of_atoms": 0.5, "formation_energy_eV_per_atom": -0.481, "structure_is_from": "the Materials Project"}], "energy_above_that_mixture_meV_per_atom": 29}, "notes_on_the_results": {"notes": ["Its moments are too faint for the states to be ranked, so the kind of order isn't decided.", "The relaxed crystal is itself among the listed phases, one from Alexandria.", "DFT often gives a metal weak moments that the real one lacks, so this one's may not be real."]}, "run_times": {"relaxation_and_ground_state": ["The learned potential PET-OMat, first guess at the structure, which DFT may not use (16 atoms): 11 s on 4 vCPUs (AMD EPYC).", "r²SCAN single point, 2 runs (16 atoms): 27 s (5×5×5 k-mesh, light settings) and 33 s (3×3×3 k-mesh, spin-polarised) on 4 vCPUs.", "r²SCAN single point, 8 runs (16 atoms, spin-polarised): from 8 s to 71 s (both of those: 5×5×5 k-mesh, light settings) on 16 vCPUs, summing to 3.1 min.", "r²SCAN relaxation (16 atoms, 5×5×5 k-mesh, spin-polarised, 6 steps): 77 s on 16 vCPUs (Intel Xeon).", "r²SCAN single point with band energies (16 atoms, 245 k-points, bands at 70 k-points, spin-polarised): 2.2 min on 16 vCPUs (Intel Xeon).", "Together these used 1.8 vCPU-hours."]}}